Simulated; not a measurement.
{"formula": "Ti2Fe2IrPtGa2", "space_group": "P-4m2", "property": "electric field gradients and quadrupole couplings", "method": {"name": "r²SCAN", "program": "dft", "known_error": "These runs use the DFT code's usual PAW data, as the ground state did."}, "notes": ["The gradients are for atoms at rest. Vzz is the tensor's principal value of largest size. A coupling is the size of eQVzz/h, for the isotope's tabulated quadrupole moment Q (Stone, IAEA, INDC(NDS)-0833, 2021). A site's number counts its element's sites in the structure's order.", "Spin–orbit coupling is left out, which can move the gradients at and beside Ir and Pt. In our tests it moved some heavy elements' by next to nothing, and Bi's in Bi₂Se₃ by over half.", "We haven't compared a gradient at Pt with measurement, so the known error doesn't cover it.", "The remaining notes are on the crystal's structure and ground state.", "r²SCAN puts the magnetic metals Cr, Fe and Co too low in energy beside many of their compounds, so one that has been made can seem unstable, most of all where that element is among its competing phases.", "r²SCAN can give a metal moments that are too large, or that the real one lacks, and can choose the wrong order."], "caution": "Some of these results are doubtful; see the notes after them.", "values": {"sites": {"Ti": {"Vzz_1e21_V_per_m2": -0.76, "asymmetry": 0.84, "isotope": "49Ti", "quadrupole_coupling_size_MHz": 4.54, "highest_NQR_line_MHz": 0.899}, "Fe1": {"Vzz_1e21_V_per_m2": 0.28, "asymmetry": 0.14}, "Fe2": {"Vzz_1e21_V_per_m2": 0.49, "asymmetry": 0.88}, "Ir": {"Vzz_1e21_V_per_m2": -3.01, "asymmetry": 0.13, "Vzz_axis": "along c", "isotope": "191Ir", "quadrupole_coupling_size_MHz": 59.3, "highest_NQR_line_MHz": 29.7}, "Pt": {"Vzz_1e21_V_per_m2": 3.76, "asymmetry": 0.81}, "Ga": {"Vzz_1e21_V_per_m2": -1.05, "asymmetry": 0.56, "isotope": "69Ga", "quadrupole_coupling_size_MHz": 4.35, "highest_NQR_line_MHz": 2.29}}}, "structure": {"cell": {"a": 4.234, "c": 6.121}, "sites": [["Ti", "2g", 0, 0.5, 0.2451], ["Fe", "1a", 0, 0, 0], ["Fe", "1c", 0.5, 0.5, 0.5], ["Ir", "1b", 0.5, 0.5, 0], ["Pt", "1d", 0, 0, 0.5], ["Ga", "2g", 0, 0.5, 0.751]], "relaxed_in": "r²SCAN", "starting_structure": "a calculated one from the Open Quantum Materials Database"}, "ground_state": {"method": "r²SCAN", "program": "dft", "energy_above_hull_meV_per_atom": 56, "magnetic_order": "antiferromagnetic"}, "notes_on_the_results": {"notes": ["At Ir, a coarser mesh of k-points changes the gradient by 15%.", "Among the atoms of Ir, Vzz lies along 2 different directions.", "By Löwdin's projections in the DFT code, Ir's d orbitals hold 8.03 electrons, and dxy + dx²−y² − (dxz + dyz)/2 − dz² is −0.02, with z along the axis of Vzz. These counts move charge from anions to cations, so they compare only between sites with like neighbours, and to about 0.03 electron. A positive imbalance makes Vzz more positive, but uneven p orbitals, which aren't counted, often outweigh it.", "The gradient at Pt is what is left of large parts that cancel.", "The gradient at Ir is less sure than the known error says.", "At Ti, Fe1, Fe2, Pt and Ga, a coarser mesh of k-points may change the gradient by up to a quarter, or by 0.04 × 10²¹ V/m² where it is small.", "The gradients are those of the magnetic state, whose order, uneven filling of the orbitals or slight distortion can give a site a gradient or an asymmetry that the structure's symmetry forbids. Where it makes a site's atoms differ, the largest is given. Vzz runs from −1.05 to −0.85 at Ga. An NQR line leaves out the hyperfine field of that order, which would split it.", "Where the asymmetry is near 1, Vzz's sign and axis say little.", "The remaining notes are on the crystal's structure and ground state.", "In its magnetic order, a distortion shifts atoms by up to 0.02 Å, which is averaged out in the structure that is given."]}, "run_times": {"this_property": ["r²SCAN single point with electric field gradients (32 atoms, 250 k-points, spin-polarised): 3.9 min on 16 vCPUs (Intel Xeon).", "r²SCAN single point with electric field gradients on a coarser k-mesh as a check (32 atoms, 128 k-points, spin-polarised): 5.5 min on 16 vCPUs (Intel Xeon).", "r²SCAN single point (32 atoms, 216 k-points, spin-polarised): 5.5 min on 16 vCPUs (AMD EPYC).", "Together these used 4.0 vCPU-hours."]}}